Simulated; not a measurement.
{"film": "RuAl", "face": "RuAl(100)", "precursor": "RuCp2", "co_reactants": ["AlCl3", "H2"], "abbreviations": {"CpH": "cyclopentadiene, C5H6", "Cp": "cyclopentadienyl, C5H5"}, "about": "A calculated cycle of thermal atomic layer deposition (ALD), in growth on one face of the film itself, so it says nothing of nucleation on another material. Its values are calculated, and use a measurement only where they say so. The precursor and the process may never have been tried, and volatility wasn't calculated. * marks an adsorbed species, (g) a gas and (s) a solid. Formulas show which atoms are joined, and no multiple bonds.", "caveat": "In rev-vdW-DF2's tests of this slab with Cl, CO and an adatom, a finer k-mesh than the energies' moved an energy of adsorption by up to 0.02 eV (0.9%), a wider cell (where the site was the same) by 0.02 eV (0.9%), and more held layers by 0.02 eV (1.2%), where the percentages are of those energies' mean size.", "series": ["Thermal ALD on RuAl(100) with AlCl3 and then H2, in which the metal's precursor changes", "Thermal ALD on RuAl(100) from RuCp2, in which the co-reactant changes", "Thermal ALD from RuCp2 and AlCl3 and then H2, in which the film or its face changes"], "conditions": "RuCp2 at 10 Pa for 2 s, then AlCl3 at 100 Pa for 10 s, then H2 at 100 Pa for 10 s, each followed by 5 s in vacuum. Single AlCl3 units are in equilibrium with larger molecules, which are taken to land as such units with no barrier.", "method": {"slab": "The slab was cut from the crystal at rev-vdW-DF2's lattice (a = 2.993 Å), and is 8.8 Å thick, with its lowest 57% of atoms held and Al outermost. In rev-vdW-DF2 it had the lowest surface energy of 8 endings of 5 low-index faces that aren't polar, each in its smallest cell, at chemical potentials midway between those of the film's equilibria with its two neighbouring solids.", "dft": "Plane-wave PAW DFT in our DFT code. Each adsorbed fragment and each step was calculated alone on a slab about 11 to 14 Å wide. Learned potentials proposed poses and paths, and rev-vdW-DF2 gave the structures and the adsorbates' harmonic vibrations. r²SCAN+rVV10, optB88-vdW and RPBE are single points on those. optB88-vdW is close kin to rev-vdW-DF2, so their agreement shows little. RPBE has no dispersion, and can leave a molecule unbound on those structures, which acts as a false barrier to its landing, so its kinetics means little for bulky precursors.", "network": "The steps were listed by rule: the loss of each ligand, the scissions of small fragments, chosen transfers of H and of ligands, and the ways to volatile products. A step outside that list may be faster. A metal complex or silane that any of our cycles doses is taken only in the pose in which it lands, even where a step makes it on the face. Some have a form that is lower by 0.2 to about 2 eV, so such a step can be far too slow. A larger ligand breaks down only by the one or two routes that a rough search with the learned potential PET-MAD found easiest, and takes H in one order. That choice matters: for one Ru precursor, adding other cycles' carbon fragments cut the growth 7 to 600 times, and the precursor's own deposition thousands of times. The co-reactant by itself runs on all this cycle's steps, which depend on the precursor's ligands, so its own deposit, and whether growth counts as self-limited, can differ greatly between cycles on one face.", "rates": "Harmonic transition-state theory, on the adsorbates' own modes less a saddle's lowest, with those under 50 cm⁻¹ raised to that, and ideal gases with their full entropy. There's no tunnelling, and equivalent paths count once. Diffusion and a molecule's landing in its adsorbed state are assumed to have no barrier. An atom joins or leaves a solid, with no barrier, as a bare adatom. On a flat face a lone one usually lies well above the solid, so the last ligand may leave more easily at a real step or island. A metal atom can also do so with one of the face's O, as at a kink, and in a further run with one halogen. Either can give etching, which may or may not be real. Where DFT's layers of a compound film's own elements, or of Al or Zn, gather into islands, atoms also pass straight between those and the solids, which can speed etching as well as growth, though a step's values are a lone adatom's. Other atoms first have to leave theirs.", "simulation": "Our own mean-field rate equations, with 15 sites a nm² and nothing fitted to measurements, ran from the clean face for up to 100 cycles. Residues can go on building up for thousands, so even a growth that isn't marked as still changing may later fall, or stop. By-products never return, one with a metal, Si or B but no C or H leaves no faster than its vapour pressure in that functional allows (where it isn't also a reactant, and the calculated solids and 100 Pa of O2 can make it up; RPBE's is often many powers of ten above the others', and can give false etching), and the face keeps its structure. In a cycle, residues stay on top and block the face, and a solid that their chemical potentials favour is only noted. The precursor was also run by itself, on the steps that all its cycles on this face share, and once more with its metal's carbides, nitrides, oxides and phosphides free to grow and one atomic layer of the film within reach. Any carbon of its own can also become graphite, with no barrier, in a third such run, and in no other. In those three its own O, and its N except on a nitride, are crowded as its other fragments are. No other solid has a surface of its own, so the model can miss the growth of an oxide that ends a real window. The cycles ended sooner only where they repeated exactly, or were very slow to integrate. Any others are marked as still changing if their deposit varied by over 5% plus 0.005 atoms a nm² in the last 30, unless they swing. A swing's mean can depend on the time steps. The metal and each calculated compound of the film's two elements can grow, with no barrier to nucleation or to mixing, though a bare metal atom reaches a compound only through its pure solid, and one atomic layer of the earlier film can react in each cycle, or in the whole of a reactant's run by itself. Many windows rest on that depth. Bare foreign adatoms that are under 1e-20 a site name no solid, unless the face also holds islands of them, or bare carbon chains. A gas whose solids weren't calculated is assumed to have another halide's vapour pressure: RuCl3 takes RuI3's. In rev-vdW-DF2 at 300 °C, 37 pairs of one metal's like chlorides, bromides and iodides, of which at least one was under 100 Pa, differed by a mean 0.8 powers of ten (6% of the free energy of vaporisation), and Mo's and Rh's fluorides by up to 4.", "crowding": "A fragment's binding weakens as in DFT's layers of it, or of one with the same two or more atoms other than H, and steeply beyond the densest, which a small cell can make too sharp for a large ligand. Any other, and NH3, is raised by the layer's spreading pressure times its van der Waals footprint, and if it's volatile by at most its binding. Any attraction in DFT's layers is left out, unless single atoms gather into islands. A gas with a calculated vapour pressure counts as volatile above 1e-4 Pa, a sharp switch that can itself start or stop the growth. Only this cycle's own layers lend their curves, so another cycle on this face may crowd the same fragment differently. A molecule that may lie on top of the layer takes almost no room, so one that evaporates slowly can pile up past a layer. A metal complex's saddle is raised as its reactants are, and any other by the mean of its two sides. There are no hydrogen bonds between unlike species, so NH3 and H2O are hindered too much. In 5678 of our rev-vdW-DF2 calculations of a fragment or a saddle in a layer of another, made after this rule was chosen, the mean rise was 0.52 eV, and 0.80 eV by this rule, whose mean error was 0.50 eV (77% of the rises' mean size). 40% of those layers were of O, CO, Cl or F, and 75% on pure metals. A full layer can jam, since a step's products need their whole size in it, which can give a false lack of growth. Growth can be very sensitive to those sizes: making one residue 7% smaller cut one cycle's a hundredfold, and giving fragments that differ only in H their own sizes, in place of one, moved some onsets by over 200 K, in several functionals alike. The model also assumes that H crowds only H, that bare metal atoms crowd only each other, that a co-reactant's own O, N, halogen, Si, B, Al or Zn species crowd only each other (but for O beside a halide or oxide precursor), and that all the rest crowd each other. In DFT's layers those groups do crowd each other. The assumption stands in for a real layer's defects and for reactions on top of it, so the groups' amounts can add up to more than a real face holds. One further run has a single group. Where a layer was calculated in two cells, and its lone fragment binds more strongly in the wider one than in the narrower, that gain is left out, as is any smaller repulsion."}, "checks_against_measurements": ["This model missed our pass mark against published processes (70% of each outcome right, and temperatures within 50 K, better than guessing their median and 75% in order). So did an earlier version, whose cases guided its changes. It ran at its own doses, on flat faces, and is fitted to no case, but wasn't built blind to any. Growth counted, self-limited or not, at any temperature that the paper tried, unless one foreign solid stayed favoured. The figures are rev-vdW-DF2's. Its new cases are too few for a pass. Of 6 processes that grew the metal, it grew it in 3, but all of those are just old cases with one more dose. In 6 that grew an oxide or a nitride, it grew no metal, but nothing else either. For 7 precursors, its temperatures of decomposition were a mean 219 K from the published ones (42% of the absolute temperature; +162 K with its sign), or 120 K (23%; +40 K) if their carbon can become graphite, against 85 K for guessing their median. Many of the published ones are only upper bounds, and one is disputed. On the old cases, which are no test of the changes, it grew the metal in 19 of the 24 that did (RPBE in 4, and rev-vdW-DF2 in 2 if every adsorbate crowds every other), and wrongly in 3 of the 11 that didn't. It was off by 78 K (16%; +58 K) in 18 lowest reported temperatures of growth, against 47 K for guessing, and by 267 K (50%; +255 K) in 8 of decomposition, or 126 K (24%; +37 K) with graphite, against 86 K. Temperatures outside 50 to 650 °C count as those ends, and without graphite 9 of the 15 precursors didn't decompose below 650 °C. Most of the processes that grew the metal burn the ligands of Ru, Rh or Ir, and none confirms the model's growth from a chloride, or of a silicide or an aluminide.", "Against the tabulated enthalpies of 26 whole reactions of 12 precursors (halides, carbonyls and RuO₄), for each molecule of precursor, the mean absolute error was 1.57 eV (47% of the mean size) in rev-vdW-DF2, 1.59 (47%) in r²SCAN+rVV10, 1.94 (57%) in optB88-vdW and 1.76 (52%) in RPBE. Every one was too far uphill in every method, so the methods' spread doesn't show this error. VASP repeated three of them in all but RPBE, and was a further 0.05 to 0.36 eV uphill (2% to 13% of the error). In rev-vdW-DF2, 93 differences between them of over 0.3 eV (5.1 on average) were 15% off, and 95% had the right sign. So rev-vdW-DF2 missed our pass mark (0.5 eV and 15%). For 3 that burn two precursors' ligands, the mean absolute error was 5.53 eV (8.9% of the mean size) in rev-vdW-DF2, 4.46 (7.1%) in r²SCAN+rVV10, 5.67 (9.1%) in optB88-vdW and 4.88 (7.8%) in RPBE. So rev-vdW-DF2 missed our pass mark (the same).", "Against 15 barriers of small molecules on Ru, Rh, Ir and NiAl, derived from measurements (three are those of functionals that match molecular beams, one of them RPBE), the mean absolute error was 0.41 eV (46% of the mean size) in rev-vdW-DF2, 0.50 (55%) in r²SCAN+rVV10, 0.35 (39%) in optB88-vdW and 0.16 (18%) in RPBE. On average rev-vdW-DF2 put the 7 from the gas 0.56 eV (77%) too low, the 5 splittings on the surface 0.29 eV (31%) too low and the 3 recombinations 0.28 eV (22%) too high. In rev-vdW-DF2, 29 differences between them of over 0.2 eV (0.87 on average) were 58% off, and 86% had the right sign. So rev-vdW-DF2 missed our pass mark (0.2 eV and 25%, with differences under 50% off and 85% right in sign). RPBE met it. Trends between faces are barely tested. No measured case had a halogen, a precursor or a large ligand, or was on Mo or a silicide.", "Against 9 binding energies of H, O and small molecules on Ru, Rh and Ir, derived from measurements, the mean absolute error was 0.33 eV (29% of the mean size) in rev-vdW-DF2, 0.49 (43%) in r²SCAN+rVV10, 0.33 (29%) in optB88-vdW and 0.29 (25%) in RPBE. In rev-vdW-DF2, all of them were too strong. RPBE's error is mostly that of NH₃ and two alkanes, which it binds too weakly or not at all. In rev-vdW-DF2, 7 differences between them of over 0.2 eV (0.61 on average) were 25% off, and 100% had the right sign. So rev-vdW-DF2 missed our pass mark (0.2 eV and 25%, with differences under 50% off and 85% right in sign). Trends between faces are barely tested. No measured case had a halogen, a precursor or a large ligand, or was on Mo or a compound."], "this_network": {"fragments": 61, "steps": {"with a saddle": 74, "with no saddle on their lowest proposed path": 4, "with an estimated top": 2, "dropped, since a fragment of theirs falls apart by itself": 1}, "layers": 12}, "how_steps_are_given": "Each functional's list is the reaction energy and the barrier (electronic, in eV), and log10 of the rate constant per second at 200, 300 and 400 °C. All are for the bare face, and count from reactants that lie apart, so crowding changes them. A rate is the constant times each reactant's coverage, and a landing's is for one site at its dose's pressure. The bonds and the prefactor are rev-vdW-DF2's, and the prefactor goes with the electronic barrier at 300 °C. The lists of fastest steps rank only scissions, chosen transfers and desorption, and not additions or most other reverse steps, which may be faster.", "cycle": {"simulation": "rev-vdW-DF2's at 525 °C", "outcome": "self-limited growth, off the film's composition, with solid C favoured", "its last cycle's balance for each Ru atom, to two figures, without traces but with side reactions, which an endless supply of gas can make huge": "RuCp2(g) + 15 AlCl3(g) + 16 H2(g) → Ru(s) + 15 AlCl(g) + 0.57 CpH(g) + 3.5 C2H2(g) + 31 HCl(g)", "route": "One closed route along that cycle's net flows, for one unit of Ru. Others run beside it, so its net reaction needn't be the balance. On balance this route takes up no AlCl3 and H2.", "net": {"reaction": "RuCp2(g) → Ru(s) + 5 C2H2(g)", "electronic energy, and free energy at 200, 300 and 400 °C with each gas at 1 bar, in eV": {"rev-vdW-DF2": [10.57, 6.75, 6.04, 5.32], "r²SCAN+rVV10": [11.21, 7.38, 6.67, 5.96], "optB88-vdW": [10.19, 6.36, 5.65, 4.94], "RPBE": [9.71, 5.88, 5.17, 4.46]}, "agreement": "The functionals agree on the sign at 300 °C, where they differ by up to 1.50 eV, or 25% of its mean size.", "by_other_methods": {"about": "Enthalpy at 298 K, partly from measurement. The gases and the solid's free atoms are in each method, in Gaussians, with rev-vdW-DF2's vibrations. The atoms condense by their elements' measured enthalpies of sublimation (CRC Handbook, 2000), and a compound forms from its elements in rev-vdW-DF2. It has no spin–orbit coupling, whose lowering of a heavy atom would put deposition further downhill. No rate or simulation uses it. Against the tabulated enthalpies of 12 reductions of gaseous halides and oxides by H₂, the mean absolute error was 0.46 eV (20% of the mean size) in ωB97M-V, 0.55 (23%) in ωB97M(2) and 0.35 (15%) in CCSD(T). So ωB97M-V missed our pass mark (0.5 eV and 15%). On the 26 reactions by which the slabs' methods were checked, the mean absolute error was 0.72 eV (21% of the mean size) in ωB97M-V, 0.85 (25%) in ωB97M(2) and 0.32 (9.4%) in CCSD(T). On the 3 that burn ligands, the mean absolute error was 1.68 eV (2.7% of the mean size) in ωB97M-V, 1.68 (2.7%) in ωB97M(2) and 0.32 (2.1%) in CCSD(T) (on the 1 that gave a value). No scored case had Rh or Ir.", "enthalpy_at_25_°C_eV": {"CCSD(T)": 9.6, "ωB97M-V": 9.63, "ωB97M(2)": 10.21}}}, "doses": [{"dose": "RuCp2", "sum": "RuCp2(g) → Ru(s) + 2 cyclo[CCCHCHCH]* + 2 H2(g)", "steps": [{"step": "RuCp2(g) → RuCp2*", "rev-vdW-DF2": [-0.54, 0.0, 3.7, 3.7, 3.6], "r²SCAN+rVV10": [-0.59, 0.0, 3.7, 3.7, 3.6], "optB88-vdW": [-0.62, 0.0, 3.7, 3.7, 3.6], "RPBE": [0.17, 0.17, -1.6, -1.0, -0.6]}, {"step": "RuCp2* → Ru(cyclo[CCHCHCHCH])(Cp)* + H*", "rev-vdW-DF2": [-1.51, 0.97, 3.4, 4.9, 6.0], "r²SCAN+rVV10": [-1.16, 1.03, 2.7, 4.4, 5.6], "optB88-vdW": [-1.61, 0.99, 3.2, 4.8, 5.9], "RPBE": [-0.8, 1.3, -0.1, 2.0, 3.6], "bonds_at_the_saddle": "C–H 1.74 Å", "log10_prefactor": 13.4}, {"step": "Ru(cyclo[CCHCHCHCH])(Cp)* → Ru(Cp)* + cyclo[CCHCHCHCH]*", "rev-vdW-DF2": [0.02, 0.68, 6.0, 7.3, 8.1], "r²SCAN+rVV10": [0.15, 0.73, 5.5, 6.8, 7.7], "optB88-vdW": [-0.06, 0.63, 6.6, 7.7, 8.5], "RPBE": [-0.24, 0.59, 7.0, 8.1, 8.8], "bonds_at_the_saddle": "Ru–C 3.15 Å", "log10_prefactor": 13.2}, {"step": "Ru(Cp)* → Ru* + (Cp)*", "note": "Its lowest proposed path only rose, with no saddle, so the barrier is a lower bound for that path.", "rev-vdW-DF2": [-2.0, 0.8, 2.7], "r²SCAN+rVV10": [1.77, 1.77, -5.0, -1.7, 0.6], "optB88-vdW": [1.34, 1.34, -0.5, 1.8, 3.5], "RPBE": [1.42, 1.42, -1.9, 0.7, 2.5], "log10_prefactor": 13.9}, {"step": "(Cp)* → cyclo[CCHCHCHCH]* + H*", "rev-vdW-DF2": [0.4, 1.64, -3.7, -0.9, 1.0], "r²SCAN+rVV10": [0.59, 1.67, -4.1, -1.3, 0.7], "optB88-vdW": [0.32, 1.67, -4.0, -1.2, 0.8], "RPBE": [0.44, 1.62, -3.6, -0.8, 1.1], "bonds_at_the_saddle": "C–H 1.29 Å", "log10_prefactor": 13.4}, {"step": "cyclo[CCHCHCHCH]* → cyclo[CCCHCHCH]* + H*", "times": "2", "rev-vdW-DF2": [-0.01, 1.63, -3.2, -0.4, 1.6], "r²SCAN+rVV10": [0.02, 1.61, -2.9, -0.2, 1.7], "optB88-vdW": [-0.06, 1.69, -3.8, -0.9, 1.1], "RPBE": [0.09, 1.88, -5.8, -2.6, -0.3], "bonds_at_the_saddle": "C–H 1.83 Å", "log10_prefactor": 13.9}, {"step": "2 H* → H2*", "times": "2", "rev-vdW-DF2": [0.34, 1.19, 0.7, 2.8, 4.3], "r²SCAN+rVV10": [0.15, 1.0, 2.8, 4.5, 5.8], "optB88-vdW": [0.44, 1.35, -1.0, 1.4, 3.2], "RPBE": [0.33, 1.31, -0.6, 1.8, 3.5], "bonds_at_the_saddle": "H–H 1.11 Å", "log10_prefactor": 13.3}, {"step": "H2* → H2(g)", "times": "2", "rev-vdW-DF2": [0.05, 0.05, 11.7, 11.7, 11.6], "r²SCAN+rVV10": [0.04, 0.04, 11.8, 11.7, 11.6], "optB88-vdW": [0.06, 0.06, 11.6, 11.6, 11.5], "RPBE": [-0.01, 0.0, 12.3, 12.1, 12.0], "log10_prefactor": 12.1}, {"step": "Ru* → Ru(s)", "reaction_energy_eV": {"rev-vdW-DF2": -1.54, "r²SCAN+rVV10": -1.83, "optB88-vdW": -1.37, "RPBE": -1.11}}]}, {"dose": "H2", "sum": "2 cyclo[CCCHCHCH]* + 2 H2(g) → 5 C2H2(g)", "steps": [{"step": "cyclo[CCCHCHCH]* → CHCHCHCC*", "times": "2", "rev-vdW-DF2": [1.35, 1.8, -5.1, -1.9, 0.4], "r²SCAN+rVV10": [1.55, 1.89, -6.1, -2.7, -0.2], "optB88-vdW": [1.26, 1.77, -4.8, -1.6, 0.7], "RPBE": [1.35, 1.8, -5.1, -1.8, 0.5], "bonds_at_the_saddle": "C–C 2.35 Å", "log10_prefactor": 14.0}, {"step": "CHCHCHCC* → CHCHCH* + C2*", "times": "2", "rev-vdW-DF2": [0.32, 1.15, 1.8, 3.8, 5.3], "r²SCAN+rVV10": [0.18, 1.1, 2.3, 4.3, 5.6], "optB88-vdW": [0.24, 1.08, 2.5, 4.5, 5.8], "RPBE": [0.28, 1.16, 1.6, 3.7, 5.2], "bonds_at_the_saddle": "C–C 2.31 Å", "log10_prefactor": 13.9}, {"step": "CHCHCH* → CHCHC* + H*", "times": "2", "rev-vdW-DF2": [0.81, 1.54, -2.1, 0.6, 2.4], "r²SCAN+rVV10": [0.97, 1.58, -2.5, 0.2, 2.1], "optB88-vdW": [0.78, 1.63, -3.0, -0.2, 1.8], "RPBE": [0.84, 1.7, -3.7, -0.8, 1.3], "bonds_at_the_saddle": "C–H 1.80 Å", "log10_prefactor": 14.1}, {"step": "CHCHC* → CHC* + CH*", "times": "2", "rev-vdW-DF2": [1.02, 1.71, -3.6, -0.6, 1.6], "r²SCAN+rVV10": [1.02, 1.67, -3.2, -0.2, 1.9], "optB88-vdW": [1.08, 1.86, -5.2, -1.9, 0.4], "RPBE": [1.0, 1.83, -4.8, -1.6, 0.7], "bonds_at_the_saddle": "C–C 2.24 Å", "log10_prefactor": 14.5}, {"step": "H2(g) → H2*", "times": "2", "rev-vdW-DF2": [-0.05, 0.0, 5.8, 5.7, 5.7], "r²SCAN+rVV10": [-0.04, 0.0, 5.8, 5.7, 5.7], "optB88-vdW": [-0.06, 0.0, 5.8, 5.7, 5.7], "RPBE": [0.01, 0.01, 5.8, 5.7, 5.7]}, {"step": "H2* → 2 H*", "times": "2", "rev-vdW-DF2": [-0.34, 0.86, 1.5, 2.9, 3.9], "r²SCAN+rVV10": [-0.15, 0.84, 1.6, 3.0, 4.0], "optB88-vdW": [-0.44, 0.91, 0.9, 2.4, 3.4], "RPBE": [-0.33, 0.98, 0.2, 1.8, 3.0], "bonds_at_the_saddle": "H–H 1.11 Å", "log10_prefactor": 10.4}, {"step": "CH* → C* + H*", "rev-vdW-DF2": [0.53, 1.45, -1.7, 0.8, 2.7], "r²SCAN+rVV10": [0.76, 1.45, -1.7, 0.9, 2.7], "optB88-vdW": [0.42, -2.0, 0.6, 2.5], "RPBE": [0.43, 1.62, -3.5, -0.6, 1.4], "bonds_at_the_saddle": "C–H 1.67 Å", "log10_prefactor": 13.6}, {"step": "C2* + H* → CHC*", "times": "2", "rev-vdW-DF2": [-0.29, 0.4, 8.3, 9.1, 9.6], "r²SCAN+rVV10": [-0.27, 0.42, 8.1, 8.9, 9.4], "optB88-vdW": [-0.2, 0.44, 7.9, 8.7, 9.3], "RPBE": [-0.33, 0.47, 7.5, 8.4, 9.0], "bonds_at_the_saddle": "C–H 1.88 Å", "log10_prefactor": 12.5}, {"step": "CH* + C* → CHC*", "rev-vdW-DF2": [-0.9, 0.83, 3.8, 5.3, 6.4], "r²SCAN+rVV10": [-0.99, 0.82, 3.8, 5.4, 6.5], "optB88-vdW": [-0.88, 0.86, 3.4, 5.1, 6.2], "RPBE": [-0.83, 0.97, 2.3, 4.1, 5.4], "bonds_at_the_saddle": "C–C 2.32 Å", "log10_prefactor": 12.6}, {"step": "CHC* + H* → C2H2*", "times": "5", "rev-vdW-DF2": [-0.5, 0.52, 7.7, 8.7, 9.4], "r²SCAN+rVV10": [-0.53, 0.35, 9.5, 10.1, 10.6], "optB88-vdW": [-0.55, 0.61, 6.7, 7.8, 8.6], "RPBE": [-0.64, 0.63, 6.5, 7.7, 8.5], "bonds_at_the_saddle": "C–H 1.79 Å", "log10_prefactor": 13.2}, {"step": "C2H2* → C2H2(g)", "times": "5", "rev-vdW-DF2": [1.75, 1.75, -1.6, 1.5, 3.7], "r²SCAN+rVV10": [1.64, 1.64, -0.4, 2.5, 4.6], "optB88-vdW": [1.84, 1.84, -2.5, 0.8, 3.1], "RPBE": [1.39, 1.39, 2.2, 4.7, 6.4], "log10_prefactor": 17.0}]}]}, "competing_reactions": {"fastest_steps_of_each_reactant_and_ligand": {"RuCp2*": [{"step": "RuCp2* → RuCp2(g)", "rev-vdW-DF2": [0.54, 0.54, 10.8, 11.6, 12.1], "r²SCAN+rVV10": [0.59, 0.59, 10.2, 11.1, 11.7], "optB88-vdW": [0.62, 0.62, 9.9, 10.8, 11.5], "RPBE": [-0.17, 0.0, 13.0, 13.1, 13.1], "log10_prefactor": 16.3}, {"step": "RuCp2* → Ru(cyclo[CCHCHCHCH])(Cp)* + H*", "values": "as above"}, {"step": "RuCp2* → Ru(Cp)* + (Cp)*", "rev-vdW-DF2": [-1.9, 1.72, -4.8, -1.9, 0.1], "r²SCAN+rVV10": [-1.6, 1.97, -7.5, -4.1, -1.8], "optB88-vdW": [-1.99, 1.66, -4.1, -1.4, 0.6], "RPBE": [2.08, -8.6, -5.1, -2.5], "bonds_at_the_saddle": "Ru–C 2.24 Å", "log10_prefactor": 13.2}], "AlCl3*": [{"step": "AlCl3* → AlCl2* + Cl*", "note": "Its lowest proposed path had no saddle. Any further barrier is the height of a pose on that path over the lowest one.", "rev-vdW-DF2": [0.51, 0.57, 7.9, 9.0, 9.8], "r²SCAN+rVV10": [0.65, 0.69, 6.6, 8.0, 8.9], "optB88-vdW": [0.47, 0.54, 8.1, 9.2, 10.0], "RPBE": [0.34, 0.51, 8.5, 9.5, 10.2], "log10_prefactor": 14.0}, {"step": "AlCl3* → AlCl3(g)", "rev-vdW-DF2": [2.54, 2.54, -9.3, -4.8, -1.6], "r²SCAN+rVV10": [2.66, 2.66, -10.5, -5.8, -2.5], "optB88-vdW": [2.57, 2.57, -9.6, -5.0, -1.9], "RPBE": [1.67, 1.67, 0.0, 2.9, 4.9], "log10_prefactor": 17.6}], "H2*": [{"step": "H2* → H2(g)", "values": "as above"}, {"step": "H2* → 2 H*", "values": "as above"}], "(Cp)*": [{"step": "(Cp)* → cyclo[CCHCHCHCH]* + H*", "values": "as above"}]}, "the_precursor_alone": {"about": "One dose and purge of the precursor on the clean face at 400 °C, in rev-vdW-DF2's simulation.", "gases_given_off_less_taken_up_per_nm2": {"RuCp2(g)": -0.1, "H2(g)": 0.097, "CpH(g)": 0.073}, "left_on_each_nm2": {"cyclo[CCCHCHCH]*": 0.13}, "one_of_its_routes": "RuCp2(g) → Ru(s) + CpH(g) + cyclo[CCCHCHCH]* + 1/2 H2(g)", "steps": [{"step": "RuCp2(g) → RuCp2*", "values": "as above"}, {"step": "RuCp2* → Ru(cyclo[CCHCHCHCH])(Cp)* + H*", "values": "as above"}, {"step": "Ru(cyclo[CCHCHCHCH])(Cp)* → Ru(Cp)* + cyclo[CCHCHCHCH]*", "values": "as above"}, {"step": "Ru(Cp)* → Ru* + (Cp)*", "values": "as above"}, {"step": "cyclo[CCHCHCHCH]* → cyclo[CCCHCHCH]* + H*", "values": "as above"}, {"step": "(Cp)* + H* → CpH*", "rev-vdW-DF2": [-0.05, 0.77, 3.9, 5.2, 6.2], "r²SCAN+rVV10": [-0.12, 0.79, 3.7, 5.1, 6.1], "optB88-vdW": [-0.01, 0.77, 3.8, 5.2, 6.2], "RPBE": [0.07, 0.85, 3.0, 4.5, 5.6], "bonds_at_the_saddle": "C–H 1.69 Å", "log10_prefactor": 12.0}, {"step": "CpH* → CpH(g)", "rev-vdW-DF2": [1.52, 1.52, 2.3, 5.0, 6.9], "r²SCAN+rVV10": [1.43, 1.43, 3.2, 5.8, 7.5], "optB88-vdW": [1.57, 1.57, 1.6, 4.5, 6.5], "RPBE": [0.61, 0.61, 11.9, 13.0, 13.1], "log10_prefactor": 18.3}, {"step": "2 H* → H2*", "times": "1/2", "values": "as above"}, {"step": "H2* → H2(g)", "times": "1/2", "values": "as above"}, {"step": "Ru* → Ru(s)", "values": "as above"}]}, "by_thermodynamics": {"about": "Each reactant's most favourable overall reaction by itself or with the film, whatever its rate, among the calculated solids and this network's gases, by rev-vdW-DF2's free energy at 300 °C.", "RuCp2": {"reaction": "RuCp2(g) → Ru(s) + 15/2 C(s) + 5/2 CH4(g)", "electronic energy, and free energy at 200, 300 and 400 °C with each gas at 1 bar, in eV": {"rev-vdW-DF2": [-4.56, -5.42, -5.58, -5.74], "r²SCAN+rVV10": [-4.64, -5.5, -5.66, -5.82], "optB88-vdW": [-4.73, -5.59, -5.76, -5.91], "RPBE": [-3.37, -4.23, -4.39, -4.54]}, "agreement": "The functionals agree on the sign at 300 °C, where they differ by up to 1.37 eV, or 26% of its mean size."}, "AlCl3": {"reaction": "AlCl3(g) → 1/2 [AlCl3]2(g)", "electronic energy, and free energy at 200, 300 and 400 °C with each gas at 1 bar, in eV": {"rev-vdW-DF2": [-0.63, -0.22, -0.14, -0.06], "r²SCAN+rVV10": [-0.72, -0.3, -0.23, -0.15], "optB88-vdW": [-0.65, -0.24, -0.16, -0.08], "RPBE": [-0.46, -0.05, 0.03, 0.11]}, "agreement": "The functionals disagree on the sign at 300 °C, where they differ by up to 0.26 eV, or 186% of its mean size."}, "H2": "none"}, "decomposition_in_the_gas": {"method": "Single points in Gaussian bases in our DFT code, on PBE0-D3(BJ) structures, for the single steps that a search with the learned potential OrbMol-v2 found likeliest. Saddles have transition-state theory's rates, and bonds that break without one a ceiling, from rejoining at every collision. The rates are for 10 Pa of the vapour in 100 Pa of N2, and are forward ones alone, so less is lost where the products rejoin. Surfaces, chains and routes of several steps aren't counted, and can be far faster. Against 5 measured rates of silanes' and aluminium alkyls' eliminations at high pressure, the rates were off by a mean factor of 18.1 in ωB97M-V, 19.8 in PBE0-D3(BJ) and 86.0 in r²SCAN-D4. As free-energy barriers, in ωB97M-V, 8 differences between them of over 0.2 eV (0.68 on average) were 29% off, and 100% had the right sign. So ωB97M-V missed our pass mark (tenfold, with differences under 50% off and 85% right in sign). No transition metal's rate was checked, nor the slowing at low pressure. These rates aren't in the simulation.", "RuCp2": {"fastest_at_400_°C": "RuCp2 → Ru(cyclo[CCHCHCHCH])Cp + H", "log10 of a ceiling on the calculated channels' forward rate per second at 200, 300 and 400 °C": {"ωB97M-V": [-35.8, -26.4, -19.7], "PBE0-D3(BJ)": [-33.4, -24.4, -18.0], "r²SCAN-D4": [-32.1, -23.3, -17.1], "ωB97M(2)": [-35.1, -25.8, -19.2], "CCSD(T)": [-34.8, -25.5, -19.0]}}, "AlCl3": {"fastest_at_400_°C": "AlCl3 → AlCl2 + Cl", "log10 of a ceiling on the calculated channels' forward rate per second at 200, 300 and 400 °C": {"ωB97M-V": [-40.4, -30.4, -24.0], "PBE0-D3(BJ)": [-38.6, -28.8, -22.6], "r²SCAN-D4": [-38.8, -29.1, -22.9], "ωB97M(2)": [-39.3, -29.6, -23.4], "CCSD(T)": [-39.3, -29.6, -23.4]}, "notes_on_the_results": {"doubts": ["The splitting of Al2Cl6 isn't counted as decomposition. In ωB97M-V, 0.134% of the formula units in 10 Pa are single AlCl3 at 100 °C, and 99.8% at 400 °C. The total lacks their reactions with each other, and the oligomers' own channels."]}}, "H2": {"fastest_at_400_°C": "H2 → 2 H", "log10 of a ceiling on the calculated channels' forward rate per second at 200, 300 and 400 °C": {"ωB97M-V": [-39.8, -31.6, -25.8], "PBE0-D3(BJ)": [-38.0, -30.1, -24.5], "r²SCAN-D4": [-39.4, -31.3, -25.6], "ωB97M(2)": [-39.8, -31.6, -25.8], "CCSD(T)": [-40.2, -31.9, -26.1]}}}}, "simulated_growth": {"about": "Simulated every 25 °C. Growth is the metal's atoms a nm² in the last cycle, and counts from 0.15. It's unlimited, as in chemical vapour deposition, if it's over 30 or if a dose of the precursor by itself still deposits over a quarter as much after 200 to 1,900 s of it, on the shared steps, which lack any traps or routes that this cycle's add. That deposit may then still be changing, by tenfold or more. What one reactant deposits otherwise is named at about that share, and etching is a net loss of the metal. Such rates assume an endless supply of gas. Self-limited growth needn't be saturated, since the cycle may clear the residues that stop a reactant by itself. A window is where growth is self-limited, the metal's share of the deposit is within 9 at.% of the film's, the precursor doesn't go on depositing with its residues, and no foreign solid is named. One is named only if it's favoured at the end of every dose (in unlimited growth, of the precursor's), among the elements and the incomplete set of compounds, nearly all binary, that were calculated. The face also has to hold over one atom a nm² of each of its foreign elements, even if only in whole ligands, so a solid may be favoured within a window too. Of several, the one that gains most for each of its atoms is named, though another may be more stable. All four functionals put every checked deposition from a halide, a carbonyl or RuO4 too far uphill, by about half of its enthalpy's mean size, so a lack of growth, or etching, may be false even where they agree.", "doubt": "The precursor's carbon has no sink in the model's main runs, so any that stays shuts the face, and limits the growth by assumption. A lack of deposition by the precursor alone, or a window's upper end, is therefore no sign that it's stable. In the other limit, if its carbon can also become graphite with no barrier, which may be too easy, the precursor alone first goes on depositing at 525 °C in rev-vdW-DF2. Only bare C atoms and chains become graphite, so any other fragments can jam the face, and delay that by over 100 K.", "rev-vdW-DF2": {"outcomes": {"50 to 225 °C": "no growth of RuAl", "250 to 500 °C": "no growth of RuAl, with solid C favoured", "525 to 550 °C": "self-limited growth, off the film's composition, with solid C favoured", "575 to 650 °C": "self-limited growth, off the film's composition"}, "°C": [100, 150, 200, 250, 300, 350, 400], "Ru in a cycle": [0, 0, 0, 0.0088, 0.011, 0.009, 0.012], "Al in a cycle": [0, 0, 0, 0.0055, 0.0068, 0.0092, 0.011], "Ru from the precursor alone, with no sink for its carbon": [0, 0, 0.011, 0.01, 0.012, 0, 0], "Ru from the precursor alone, if its residues can form solids, and its carbon graphite, with no barrier": [0, 0, 0.011, 0.01, 0.012, 0, 0], "still_changing_in_the_last_cycle": "250 to 350 °C", "C left in broken ligands by its first dose": [0, 0.011, 0.031, 0.075, 0.17, 0.35, 0.67], "at_400_°C_where_the_cycles_give_no_growth": {"left_on_each_nm2": {"Cl*": 5.8, "cyclo[CCCHCHCH]*": 2.8}, "most_limiting_step": "cyclo[CCHCHCHCH]* + H* → (Cp)*, in the dose and purge of H2. Its barrier on the bare face is 1.23 eV. Made ten times faster both ways, it raises the growth a few cycles later from 0.012 to 0.019, the most of 19 tried that pile up no residue. Over the last 20 of 200 more cycles the mean growth is 0.025 with that haste, and 0.012 without."}}, "r²SCAN+rVV10": {"outcomes": {"50 to 300 °C": "no growth of RuAl", "325 to 525 °C": "no growth of RuAl, with solid C favoured", "550 to 600 °C": "self-limited growth, with solid C favoured", "625 to 650 °C": "self-limited growth"}, "°C": [100, 150, 200, 250, 300, 350, 400], "Ru in a cycle": [0, 0, 0, 0.0077, 0.013, 0.014, 0.013], "Al in a cycle": [0, 0, 0, 0, 0, 0.013, 0.026], "Ru from the precursor alone, with no sink for its carbon": [0, 0, 0, 0, 0.022, 0.014, 0], "Ru from the precursor alone, if its residues can form solids, and its carbon graphite, with no barrier": [0, 0, 0, 0, 0.022, 0.014, 0], "still_changing_in_the_last_cycle": "375 to 425 °C", "C left in broken ligands by its first dose": [0, 0.0082, 0.024, 0.058, 0.11, 0.25, 0.49], "at_400_°C_where_the_cycles_give_no_growth": {"left_on_each_nm2": {"Cl*": 3.6, "cyclo[CCCHCHCH]*": 2.8}, "most_limiting_step": "cyclo[CCHCHCHCH]* + H* → (Cp)*, in the dose and purge of H2. Its barrier on the bare face is 1.09 eV. Made ten times faster both ways, it raises the growth a few cycles later from 0.013 to 0.025, the most of 15 tried that pile up no residue. Over the last 20 of 200 more cycles the mean growth is 0.03 with that haste, and 0.013 without."}}, "optB88-vdW": {"outcomes": {"50 to 225 °C": "no growth of RuAl", "250 to 500 °C": "no growth of RuAl, with solid C favoured", "525 to 550 °C": "self-limited growth, off the film's composition, with solid C favoured", "575 to 650 °C": "self-limited growth, off the film's composition"}, "°C": [100, 150, 200, 250, 300, 350, 400], "Ru in a cycle": [0, 0.0062, 0.012, 0.016, 0, 0, 0.0069], "Al in a cycle": [0, 0, 0, 0, 0, 0.005, 0], "Ru from the precursor alone, with no sink for its carbon": [0, 0.017, 0.01, 0.022, 0, 0, 0], "Ru from the precursor alone, if its residues can form solids, and its carbon graphite, with no barrier": [0, 0.017, 0.01, 0.022, 0, 0, 0], "C left in broken ligands by its first dose": [0.026, 0.071, 0.16, 0.34, 0.61, 1.0, 1.8], "at_400_°C_where_the_cycles_give_no_growth": {"left_on_each_nm2": {"Cl*": 6.2, "cyclo[CCCHCHCH]*": 2.8}, "most_limiting_step": "cyclo[CCHCHCHCH]* + H* → (Cp)*, in the dose and purge of H2. Its barrier on the bare face is 1.34 eV. Made ten times faster both ways, it raises the growth a few cycles later from 0.0069 to 0.015, the most of 16 tried that pile up no residue. Over the last 20 of 200 more cycles the mean growth is 0.015 with that haste, and 0.0069 without."}}, "RPBE": {"outcomes": {"50 to 650 °C": "no growth of RuAl"}, "°C": [100, 150, 200, 250, 300, 350, 400], "Ru in a cycle": [0, 0, 0, 0, 0, 0, 0], "Al in a cycle": [0, 0, 0, 0, 0, 0, -0.044], "Ru from the precursor alone, with no sink for its carbon": [0, 0, 0, 0, 0, 0, 0], "Ru from the precursor alone, if its residues can form solids, and its carbon graphite, with no barrier": [0, 0, 0, 0, 0, 0, 0], "still_changing_in_the_last_cycle": "425 °C", "where_the_film_loses_almost_only_Al,_which_can't_last": "375 to 400 °C", "C left in broken ligands by its first dose": [0, 0, 0, 0, 0, 0, 0], "at_400_°C_where_the_cycles_give_no_growth": {"left_on_each_nm2": {"Cl*": 4.8}, "most_limiting_step": "None was confirmed. Making H2* → 2 H* ten times faster both ways raises the growth a few cycles later from -8.5e-06 to 0.00026, the most of 8 tried that pile up no residue, but that gain fades. Over the last 20 of 200 more cycles the mean growth is 1.9e-09 with that haste, and -1.3e-06 without. No other step was followed so long."}}, "rev-vdW-DF2, if every adsorbate crowds every other": {"50 to 575 °C": "no growth of RuAl", "600 to 650 °C": "self-limited growth, off the film's composition"}, "rev-vdW-DF2, if a metal atom can join or leave the film with one halogen, as at a kink": {"50 to 225 °C": "no growth of RuAl", "250 to 500 °C": "no growth of RuAl, with solid C favoured", "525 to 550 °C": "self-limited growth, off the film's composition, with solid C favoured", "575 to 650 °C": "self-limited growth, off the film's composition"}}, "one_simulated_cycle": {"about": "Cycle 40 of rev-vdW-DF2's simulation at 525 °C, on each nm². Only the largest amounts are given.", "doses": [{"dose": "RuCp2", "gases_given_off_less_taken_up": {"H2(g)": 0.21, "RuCp2(g)": -0.19, "C2H2(g)": 0.11, "HCl(g)": 0.082, "CpH(g)": 0.063}, "left_after_its_purge": {"Cl*": 1.7, "cyclo[CCCHCHCH]*": 1.2, "C2*": 0.053}, "change_in_solids": {"Ru(s)": 0.19}}, {"dose": "AlCl3", "gases_given_off_less_taken_up": {"AlCl(g)": 3.0, "AlCl3(g)": -3.0, "HCl(g)": 0.15}, "left_after_its_purge": {"Cl*": 7.5, "cyclo[CCCHCHCH]*": 1.2, "C2*": 0.18}, "change_in_solids": {}}, {"dose": "H2", "gases_given_off_less_taken_up": {"HCl(g)": 5.7, "H2(g)": -3.2, "C2H2(g)": 0.57, "CpH(g)": 0.048, "CH3(g)": 0.0056}, "left_after_its_purge": {"Cl*": 1.8, "cyclo[CCCHCHCH]*": 0.95}, "change_in_solids": {}}]}, "simulated_window_up_to_400_°C": {"rev-vdW-DF2": "none", "r²SCAN+rVV10": "none", "optB88-vdW": "none", "RPBE": "none", "agreement": "No functional has one.", "rev-vdW-DF2, if every adsorbate crowds every other": "none", "rev-vdW-DF2, if a metal atom can join or leave the film with one halogen, as at a kink": "none"}}